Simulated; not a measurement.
{"formula": "K4VBr6", "space_group": "R-3c", "property": "a calculation that gave no result", "of": {"calculation": "magnetocrystalline anisotropy", "settings": {"functional": "r2SCAN", "self-consistent": false}}, "method": {"name": "magnetocrystalline anisotropy, for the crystal as relaxed in r²SCAN+U+rVV10 (U = 1 eV on V)", "program": "dft"}, "notes": ["The remaining notes are on the crystal's structure and ground state.", "In our tests on five chlorides and bromides, the gap in r²SCAN with a U was up to 1.5 eV too narrow.", "r²SCAN+U+rVV10 can choose the wrong magnetic order, or give one to a crystal that really has none."], "caution": "The crystal's structure or ground state is in some doubt; see the notes after the results.", "structure": {"cell": {"a": 12.45, "c": 15.421}, "sites": [["K", "6a", 0, 0, 0.25], ["K", "18e", 0.3789, 0, 0.25], ["V", "6b", 0, 0, 0], ["Br", "36f", 0.0325, 0.1902, 0.3997]], "relaxed_in": "r²SCAN+U+rVV10 (U = 1 eV on V)", "starting_structure": "a guess, made by putting other elements into another crystal's structure, and relaxing or resizing it with learned potentials"}, "ground_state": {"method": "r²SCAN+U+rVV10", "program": "dft", "energy_above_hull_meV_per_atom": 0, "magnetic_order": "antiferromagnetic", "kind_of_order_is_decided_in_this_method": false}, "notes_on_the_results": {"notes": ["The anisotropy is not settled, since the spins' response to spin–orbit coupling comes out unstable in second variation. Self-consistent runs, which don't need that response, weren't made. An unstable response may be the method's fault, or the calculated collinear order may be no minimum.", "The remaining notes are on the crystal's structure and ground state.", "The magnetic order is undecided, since the lowest states are too close to rank with confidence. The spins lie 7.6 Å or more apart and hardly couple, so they would be paramagnetic at all but the lowest temperatures.", "The gap depends on the order: in r²SCAN+U+rVV10 and on the same k-points, another state, with a net moment of 3.0 μB per formula unit, has a gap that is 0.09 eV narrower."]}, "run_times": {"this_calculation": ["r²SCAN single point with force-theorem magnetic anisotropy, stopped by an error, 3 runs (22 atoms, 3×3×3 k-mesh, spin-polarised): 60 s to 1.9 min each on 16 vCPUs (Intel Xeon), summing to 4.4 min.", "r²SCAN single point (22 atoms, 3×3×3 k-mesh, spin-polarised): 19 s on 16 vCPUs (Intel Xeon).", "pymatgen, Ewald sums of magnetic dipoles: 1 s on 4 vCPUs (Intel Xeon).", "Together these used 76 vCPU-minutes."]}}